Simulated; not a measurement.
{"formula": "Na2LiIrO4", "space_group": "P2/m", "property": "magnetic ground state among collinear orders", "method": {"name": "r²SCAN", "program": "The DFT code, and the DFT code for spin–orbit coupling, in r²SCAN's locally collinear form", "known_error": "On insulators without a U in our tests, it told rightly whether a magnet has a net moment or is an antiferromagnet in 124 of 135, missed measured ordered moments by 0.4 μB on average, and gave an order to 9 of 22 that really have none. Its competing phases and elements may have used any of our builds. Put on one zero, their energies agreed within 0.13 meV per atom in nine of ten, but about one magnetic run in fifty ended in another state."}, "notes": ["The moments are spins alone, and a site's is that within a sphere whose radius is about 0.4 of its atom's shortest bond. That holds only a third to three quarters of a 4d or 5d ion's spin.", "A label such as O1 counts that element's sites, in the structure's order.", "The values with spin–orbit coupling rest on a further run, with no atom moved and the spins started along c. All the others leave it out.", "With spin–orbit coupling a gap in r²SCAN is usually too narrow, so it needn't be nearer the real one than the gap without.", "The magnetic orders were compared without spin–orbit coupling, which is strong on Ir, and can change which is lowest."], "caution": "Some of these results are doubtful; see the notes after them.", "values": {"magnetic_order": "antiferromagnetic", "kind_of_order_is_decided_in_this_method": true, "net_moment_μB_per_formula_unit": 0.0, "site_moments_μB": {"Ir": [0.77, -0.77], "O1": [0.32, -0.32], "O2": [0.04, -0.04]}, "with_spin_orbit": {"sizes_of_spin_moments_μB": {"Ir": 0.74, "O": {"from": 0.04, "to": 0.31}}}, "without_it_on_the_same_k_points": {"sizes_of_spin_moments_μB": {"Ir": 0.77, "O": {"from": 0.04, "to": 0.32}}}, "list_of_orders": [{"order": "the ground state's order (spins opposed in none of the Ir–Ir pairs at 3.14 Å, all at 5.18 Å and all at 5.48 Å)", "energy_meV_per_magnetic_atom": -12.3}, {"order": "spins opposed in none of the Ir–Ir pairs at 3.14 Å, all at 5.18 Å and none at 5.48 Å", "energy_meV_per_magnetic_atom": -7.7}, {"order": "spins opposed in none of the Ir–Ir pairs at 3.14 Å, none at 5.18 Å and all at 5.48 Å", "energy_meV_per_magnetic_atom": -5.5}, {"order": "spins opposed in all of the Ir–Ir pairs at 3.14 Å, all at 5.18 Å and none at 5.48 Å", "energy_meV_per_magnetic_atom": 0.0}, {"order": "parallel spins", "energy_meV_per_magnetic_atom": 0}]}, "structure": {"cell": {"a": 5.176, "b": 3.139, "c": 5.478, "beta": 108.05}, "sites": [["Na", "1a", 0, 0, 0], ["Na", "1e", 0.5, 0.5, 0], ["Li", "1f", 0, 0.5, 0.5], ["Ir", "1g", 0.5, 0, 0.5], ["O", "2m", 0.2659, 0, 0.7076], ["O", "2n", 0.2815, 0.5, 0.301]], "relaxed_in": "r²SCAN", "starting_structure": "a calculated one from the Alexandria database"}, "ground_state": {"method": "r²SCAN", "program": "The DFT code, and the DFT code for spin–orbit coupling, in r²SCAN's locally collinear form", "energy_above_hull_meV_per_atom": 0}, "notes_on_the_results": {"notes": ["By their coarse meshes of k-points, the list's energies can be several meV off.", "Spins are parallel out to 3.14 Å, and opposed in all of the Ir–Ir pairs at 5.18 Å and in all at 5.48 Å. The spins form alternating (1 0 −1) layers, 4.3 Å apart.", "This is the lowest state found from ten collinear starts. The list's distances and energies, per Ir, are from rougher runs with fewer k-points, on the structure relaxed from parallel spins. With the full k-points, and relaxed only where that promised a gain, this state lies 12.2 meV per Ir below parallel spins. Relaxing this order promised next to no gain, so its structure is the one to which the parallel start relaxed. The list leaves out further states, from 0.0 up.", "Without a U, the gap in r²SCAN of a compound with moments on an open d shell can be several times too narrow.", "By the formula's charges, its Ir has four 5d electrons, and in an octahedron spin–orbit coupling usually leaves such an ion with no moment (J = 0). So the real crystal may well have no moments on Ir, and no order of them. In our tests K₂OsBr₆ and Ba₂YIrO₆ kept their moments even with the coupling, though both are really non-magnetic (Warzanowski et al., doi:10.1103/PhysRevB.108.125120, 2023; and Hammerath et al., arXiv:1707.06027, 2017).", "The two runs' gaps are 0.70 eV with the coupling and 0.90 eV without it, and the gap that is given adds that change to the ground state's own. The spins' common axis was held where it started, and another may be lower in energy.", "With spin–orbit coupling, Ir's spin density can point many ways within each atom, and r²SCAN has no unique form for that. The run with it takes the locally collinear form, which follows the spin's direction at each point. The gap and Ir's spin can depend strongly on that choice, and on the code. The projected form, which is the DFT code's default and takes only the spin along one axis, tends to give narrower gaps, and the multicollinear form wider ones. None is known to be the most accurate.", "The integral of the spin density's size, whatever its direction, is 2.01 μB per formula unit with the coupling and 2.07 without it."]}}